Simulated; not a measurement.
{"formula": "LaMg3Pt", "space_group": "P2_1/m", "property": "optical response and colour of a metal", "method": {"name": "r²SCAN", "program": "dft", "known_error": "In our tests on 21 metals, its reflectance near 633 nm missed the measured one by 4 percentage points in the median, but by 19 to 28 in copper, TiN and AuAl₂, and in an earlier test by 38 in VN."}, "notes": ["The spectrum is that of independent particles, without local fields or spin–orbit coupling. The free electrons' damping isn't calculated, but taken as 0.1 eV. The transitions between bands are smeared by 0.1 eV, and their lifetimes, which would smooth peaks and dips, are left out.", "A reflectance is a flat surface's at normal incidence, and the colour is that of its mirror reflection in daylight. They and ε are means over polarisations. The film is free-standing and has that mean ε, and the sunlight is AM1.5G. The sphere is far smaller than the wavelength, and a value for a range is a mean over photon energy.", "r²SCAN misplaces the f levels of La, so the transitions from or to them are unreliable.", "The lowest plasmon is taken as the first energy at which ε₁ rises through zero with an ε₂ under 2, or under 5 if that zero is sharp. The strongest peak of energy loss can lie far higher. Over 8 eV ε₁ often grazes zero, so the plasmon can be many eV wide, and another zero could have counted. Its energy hasn't been tested against measurement."], "values": {"unscreened_plasma_energy_of_free_electrons_eV": 3.51, "least_unscreened_plasma_energy_over_polarisations_eV": 2.89, "polarisation_of_plasmon_and_onset": "in the direction in which the crystal conducts best", "lowest_plasmon_eV": 9.91, "interband_onset_eV": null, "reflectance_percent": {"450 nm": 60, "550 nm": 63, "633 nm": 66, "650 nm": 67}, "permittivity_at_633_nm": {"ε1": -11, "ε2": 18}, "interband_ε2": {"0.5 eV": 80, "0.75 eV": 59, "1 eV": 48, "1.25 eV": 33, "1.5 eV": 26, "2 eV": 16, "3 eV": 8.3, "5 eV": 4.7}, "plasmonic_quality_−ε1/ε2_at_633_nm": 0.64, "colour_CIELAB": {"L*": 84, "a*": 1, "b*": 4, "C*": 4}, "sunlight_absorbed_by_an_opaque_piece_percent": 34, "daylight_through_a_10_nm_film_percent": 28, "width_of_hyperbolic_range_eV": 0.0, "absorption_of_a_small_sphere_in_water_um2_per_um3": {"400 to 700 nm": 22, "700 to 1350 nm": 4.4}, "mean_interband_ε2_from_800_to_2500_nm": 48}, "structure": {"cell": {"a": 5.671, "b": 6.007, "c": 7.449, "beta": 110.41}, "sites": [["La", "2e", 0.09, 0.25, 0.3852], ["Mg", "2e", 0.0409, 0.25, 0.8869], ["Mg", "4f", 0.4801, 0.5047, 0.2023], ["Pt", "2e", 0.6749, 0.25, 0.53]], "relaxed_in": "r²SCAN", "starting_structure": "a calculated one from the Alexandria database"}, "ground_state": {"method": "r²SCAN", "program": "dft", "energy_above_hull_meV_per_atom": 56, "magnetic_order": "none"}, "notes_on_the_results": {"notes": ["The free electrons' plasma energy is 3.51 eV (4.1 at 6° from c, 3.4 along b and 2.9 nearly perpendicular to the bc plane). The plasmon is given for light polarised in the direction in which the crystal conducts best. With the transitions between bands, the lowest plasmon lies at 9.91 eV, where that polarisation's ε₁ rises through zero and ε₂, with the free electrons' part, is 0.91.", "For light polarised in the direction in which the crystal conducts best, the ε₂ of the transitions between bands is already over 1 at 0.3 eV, the lowest energy that is looked at, so no onset is given. A clear window, in which it stays under 1 just above the plasmon, is looked for only where the plasmon lies under 5 eV.", "At 633 nm, depending on the polarisation, the reflectance runs from 62 to 69%, a contrast of 7 points.", "The absorption of a small sphere of it in water has no strong, clear peak between 0.5 and 5 eV, but rises to 111 μm² per μm³ by 5 eV. The sphere's plasmon needs ε₁ near −3.5 and a small ε₂.", "From 0.74 eV to 0.89 eV, ε₁ is negative for one polarisation and positive for another, and that is the widest of several such stretches. But to count as hyperbolic it has to be larger in size than ε₂ in both, and no such range is 0.05 eV wide. Within that stretch it comes nearest at 0.80 eV, where ε is −27 + 61i at 9° from c and 3.4 + 57i along b."]}, "run_times": {"this_property": ["r²SCAN single point with independent-particle optics (10 atoms, 252 k-points, 126-point k-mesh for the optics, 161 bands, k·p interpolation between the k-points): 47 s on 16 vCPUs (AMD EPYC)."]}}